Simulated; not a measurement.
{"formula": "Cs2ReBr5F", "space_group": "I4mm", "property": "magnetic ground state among collinear orders", "method": {"name": "r²SCAN+rVV10", "program": "dft", "known_error": "On insulators without a U in our tests, it told rightly whether a magnet has a net moment or is an antiferromagnet in 124 of 135, missed measured ordered moments by 0.4 μB on average, and gave an order to 9 of 22 that really have none. Its competing phases and elements may have used any of our builds. Put on one zero, their energies agreed within 0.13 meV per atom in nine of ten, but about one magnetic run in fifty ended in another state."}, "notes": ["The moments are spins alone, and a site's is that within a sphere whose radius is about 0.4 of its atom's shortest bond. That holds only a third to three quarters of a 4d or 5d ion's spin.", "A label such as Br1 counts that element's sites, in the structure's order.", "The values with spin–orbit coupling rest on a further run, with no atom moved and the spins started along c. All the others leave it out.", "Without a U, the gap in r²SCAN+rVV10 of a compound with moments on an open d shell can be several times too narrow.", "The magnetic orders were compared without spin–orbit coupling, which is strong on Re, and can change which is lowest."], "caution": "Some of these results are doubtful; see the notes after them.", "values": {"magnetic_order": "antiferromagnetic", "kind_of_order_is_decided_in_this_method": true, "net_moment_μB_per_formula_unit": 0.0, "site_moments_μB": {"Re": [1.33, -1.33], "Br1": [0.04, -0.04], "Br2": [0.03, -0.03], "F": [0.11, -0.11]}, "with_spin_orbit": {"sizes_of_spin_moments_μB": {"Re": 1.3}}, "without_it_on_the_same_k_points": {"sizes_of_spin_moments_μB": {"Re": 1.33}}, "list_of_orders": [{"order": "the ground state's order (spins opposed in all of the Re–Re pairs at 7.44 Å and half at 7.46 Å)", "energy_meV_per_magnetic_atom": -8.7}, {"order": "spins opposed in half of the Re–Re pairs at 7.44 Å and half at 7.46 Å", "energy_meV_per_magnetic_atom": -5.6}, {"order": "spins opposed in none of the Re–Re pairs at 7.44 Å and all at 7.46 Å", "energy_meV_per_magnetic_atom": -4.6}, {"order": "parallel spins", "energy_meV_per_magnetic_atom": 0}]}, "structure": {"cell": {"a": 7.436, "c": 10.583}, "sites": [["Cs", "4b", 0, 0.5, 0], ["Re", "2a", 0, 0, 0.2474], ["Br", "2a", 0, 0, 0.0095], ["Br", "8c", 0.2399, 0.2399, 0.2512], ["F", "2a", 0, 0, 0.4314]], "relaxed_in": "r²SCAN+rVV10", "starting_structure": "a calculated one from the Alexandria database"}, "ground_state": {"method": "r²SCAN+rVV10", "program": "dft", "energy_above_hull_meV_per_atom": 32}, "notes_on_the_results": {"notes": ["By their coarse meshes of k-points, the list's energies can be several meV off.", "Spins are opposed in all of the Re–Re pairs at 7.44 Å and in half at 7.46 Å. The spins form alternating (110) layers, 5.3 Å apart. With its spins parallel, the net moment is 3.00 μB per formula unit, which counts the spin outside the spheres too.", "This is the lowest state found from five collinear starts. The list's distances and energies, per Re, are from rougher runs with fewer k-points, on the structure relaxed from parallel spins. With the full k-points, and relaxed only where that promised a gain, this state lies 8.6 meV per Re below parallel spins. Relaxing this order promised next to no gain, so its structure is the one to which the parallel start relaxed. The list leaves out the state without moments, which lies at +1429."]}}